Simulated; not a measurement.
{"formula": "Mn8N", "space_group": "I4/mmm", "property": "surface energy and work function", "of": {"face": "(0 0 1)", "terminations": ["Mn, with 2 Mn at 0.31 Å beneath it as cut", "Mn4N, with Mn at 1.32 Å beneath it as cut"]}, "method": {"name": "r²SCAN on a slab", "program": "dft", "known_error": "In our r²SCAN tests on four faces of Fe and Ni, work functions were 0.25 to 1.0 eV too low, and Fe's mean surface energy matched measurement; other magnets' are untested."}, "notes": ["The slab was started in the crystal's magnetic order, and no other was tried at the face.", "The surface stress is rough: in our test on one face of a metal, it went from 0.8 to 1.9 N/m with the mesh and the thickness.", "The moments are sizes, for each element's outermost atoms, however deep those lie. Each is within a sphere whose radius is about 0.4 of its atom's shortest bond, so a change in that bond at the face changes the value by that alone.", "The cut breaks 45.3 Mn–Mn (2.64 to 2.82 Å) and 2.7 Mn–N (1.94 Å) bonds per nm², for the two new faces together.", "The slab's two sides differ, so its energy and stress are their means, and any pair of numbers is in the order of the terminations.", "The slab is bare and stoichiometric. A learned potential (PET-OMat) chose its cut and starting positions, from which r²SCAN relaxed it, with its middle held. A reconstruction may have been missed, and no other thickness was tried.", "The remaining notes are on the crystal's structure and ground state.", "r²SCAN can give a metal moments that are too large, or that the real one lacks, and can choose the wrong order.", "r²SCAN's large moments on Mn made several metals' volumes over 5% too large in our tests."], "caution": "The crystal's structure or ground state is in some doubt; see the notes after the results.", "structure": {"cell": {"a": 6.128, "c": 6.517}, "sites": [["Mn", "4d", 0, 0.5, 0.25], ["Mn", "4e", 0, 0, 0.2977], ["Mn", "8h", 0.2362, 0.2362, 0], ["N", "2a", 0, 0, 0]], "relaxed_in": "r²SCAN", "starting_structure": "a guess, made by putting other elements into another crystal's structure, and relaxing or resizing it with learned potentials", "slab": {"atoms": 36, "thickness_A": 13.0, "surface_cell": {"a": 6.13, "b": 6.13, "gamma": 90.0}}}, "values": {"mean_surface_energy_J_per_m2": 1.58, "work_function_eV": [3.67, 3.64], "mean_tensile_surface_stress_averaged_over_directions_N_per_m": 1.4, "outer_atoms_move_out_from_slab_middle_A": [{"Mn": 0.02}, {"Mn": -0.11, "N": 0.05}], "moment_within_spheres_of_topmost_atoms_μB": [{"Mn": 3.68}, {"Mn": 3.63}], "their_moment_within_spheres_in_the_crystal_μB": [{"Mn": 3.02}, {"Mn": 3.29}]}, "ground_state": {"method": "r²SCAN", "program": "dft", "energy_above_hull_meV_per_atom": 14, "magnetic_order": "ferrimagnetic"}, "notes_on_the_results": {"notes": ["The remaining notes are on the crystal's structure and ground state.", "The crystal's relaxation moved far from the starting structure.", "The crystal's relaxation began in space group Fm-3m with 9 atoms in the primitive cell, and didn't keep that symmetry.", "Against the structure on which the magnetic orders were first compared, the lowest one's relaxation strains the crystal by up to 17.3% and shifts atoms by up to 0.35 Å."]}, "run_times": {"this_property": ["The learned potential PET-OMat, first guess at the structure, which DFT may not use (9 atoms): 9 s on 4 vCPUs (AMD EPYC).", "The learned potential PET-OMat, screening and relaxations of candidate slabs, 3 runs (at most 96 atoms): from 45 s (1 face) to 2.4 min (12 faces) on 16 vCPUs (AMD EPYC), summing to 4.1 min.", "r²SCAN relaxation in a fixed cell, 4 runs (spin-polarised, cell with vacuum): from 1.7 min (36 atoms, 49 k-points, 6 steps) to 10 min (54 atoms, 28 k-points, 12 steps) on 16 vCPUs (Intel Xeon), summing to 19 min.", "r²SCAN single point, 8 runs (spin-polarised): from 39 s (9 atoms, 1,500 k-points) to 4.5 min (54 atoms, 60 k-points, cell with vacuum) on 16 vCPUs (Intel Xeon), summing to 17 min.", "Together these used 11 vCPU-hours.", "These runs were for 4 cuts of its faces together."]}}